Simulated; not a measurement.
{"formula": "Ca(OH)2", "space_group": "P-3m1", "property": "the elastic constants, and the bulk, shear and Young's moduli", "method": {"name": "small strains, starting from the crystal as relaxed in PBE", "program": "our DFT code", "run_in": "PBE", "as_run": ["Our DFT code strained the relaxed crystal, in PBE."], "by_quantity": ["bulk modulus: PBE, Hill's mean"], "in_general": "The cell is strained slightly along each independent direction, its atoms are relaxed, and the elastic constants are read from the stresses, in the ground state's own method and magnetic order. The moduli are Hill's means for a dense polycrystal at 0 K. They say how a perfect crystal gives at first, and nothing of when it yields or breaks. Our DFT code, VASP or ABINIT gives the forces and stresses, and our own scripts fit the constants to them. Outside our DFT code they also relax the atoms, and they correct VASP's stress for its cutoff."}, "notes": ["Our DFT code strained the relaxed crystal, in PBE."], "caution": "Some of these results are doubtful; see the notes after them.", "values": {"bulk_modulus_in_GPa": 28, "shear_modulus_in_GPa": 18, "Young's_modulus_in_GPa": 43}, "structure": {"cell": {"a": 3.623, "c": 5.004}, "sites": [["Ca", "1a", 0, 0, 0], ["O", "2d", "1/3", "2/3", 0.2286], ["H", "2d", "1/3", "2/3", 0.4226]], "relaxed_in": "PBE", "starting_structure": "a measured one from the Crystallography Open Database"}, "notes_on_the_results": {"notes": ["Elastic constants in GPa (atoms relaxed under strains of about 1%, x along a and y in the plane of a and b): C₁₁ = 96.7, C₁₂ = 29.2, C₁₃ = 5.4, C₃₃ = 28.0, C₄₄ = 7.6, C₁₄ = 0.5.", "A polycrystal, by Hill's mean: bulk modulus 27.6 GPa, shear modulus 17.5 GPa, Young's modulus 43.4 GPa, Poisson's ratio 0.24. The crystal is so anisotropic that the mean is only a rough guide, since Reuss's and Voigt's bounds put the bulk modulus between 21.6 and 33.5 GPa and the shear modulus between 13.2 and 21.9 GPa."]}, "run_times": {"this_calculation": ["Our DFT code, PBE relaxation in a fixed cell for the elastic constants, 5 runs (5 atoms, 384 k-points): from 1 s (1 step) to 8 s (5 steps) on 4 vCPUs (Intel Xeon), summing to 30 s."]}}